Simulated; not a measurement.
{"formula": "C15H11CrNO3", "space_group": "P-1", "property": "Bader charges", "method": {"name": "r²SCAN+rVV10, with Bader's analysis of the density", "program": "our DFT code", "known_error": "In our tests on over 100 crystals, our DFT code's and VASP's mean charges of an element differed by 0.01 e in the median, and by about 0.3 e at most, in perchlorates, where our DFT code's match a calculation with all the electrons."}, "notes": ["Sites are numbered by element in the order of the structure's list, and are given only where an element's atoms differ by 0.05 e or more.", "A Bader charge is not an oxidation state: in a salt it's usually smaller, and in an alloy it also counts how the atoms share the space.", "Our own script averages the atoms' charges, and gives any maximum of the density on a bond between two like atoms of a non-metal or metalloid to those atoms.", "The remaining notes are on the crystal's structure and ground state.", "In a crystal of molecules, the gap in r²SCAN+rVV10 was typically 35 to 45% narrower than by G₀W₀ in our tests."], "structure": {"cell": {"a": 7.888, "b": 8.094, "c": 11.495, "alpha": 101.82, "beta": 96.19, "gamma": 117.25}, "sites": [["N", "2i", 0.205, 0.4236, 0.4554], ["H", "2i", 0.0451, 0.4134, 0.9443], ["H", "2i", 0.075, 0.4693, 0.3091], ["H", "2i", 0.085, -0.0194, 0.5865], ["H", "2i", 0.1656, 0.157, 0.3003], ["H", "2i", 0.1961, 0.9394, 0.1222], ["H", "2i", 0.2063, 0.8204, 0.4073], ["H", "2i", 0.2984, 0.5531, 0.8305], ["H", "2i", 0.3559, 0.2541, 0.5547], ["H", "2i", 0.4187, 0.9684, 0.6209], ["H", "2i", 0.492, 0.7567, 0.7219], ["H", "2i", 0.504, 0.4495, 0.6879], ["Cr", "2i", 0.2166, 0.1632, 0.859], ["C", "2i", 0.0492, 0.3202, 0.8639], ["C", "2i", 0.0705, 1.0013, 0.2726], ["C", "2i", 0.0871, 0.88, 0.1734], ["C", "2i", 0.0741, 0.0778, 0.6616], ["C", "2i", 0.1672, 0.5381, 0.4012], ["C", "2i", 0.1877, 0.9324, 0.8723], ["C", "2i", 0.1942, 0.3996, 0.7997], ["C", "2i", 0.2071, 0.2788, 0.6969], ["C", "2i", 0.2406, 0.7346, 0.4562], ["C", "2i", 0.2746, 0.2464, 0.024], ["C", "2i", 0.3202, 0.5025, 0.5681], ["C", "2i", 0.3582, 0.8157, 0.5739], ["C", "2i", 0.359, 0.368, 0.6263], ["C", "2i", 0.399, 0.6982, 0.6308], ["C", "2i", 0.4753, 0.2464, 0.8649], ["O", "2i", 0.1704, 0.7867, 0.8842], ["O", "2i", 0.3104, 0.2975, 0.1302], ["O", "2i", 0.3602, 0.7023, 0.1315]], "relaxed_in": "r²SCAN+rVV10", "starting_structure": "a measured one from the Crystallography Open Database"}, "values": {"mean_charges_e": {"N": -1.3, "H": 0.09, "Cr": 1.19, "C": 0.19, "O": -1.24}, "charges_of_unlike_sites_e": {"H1": 0.1, "H2": 0.08, "H3": 0.09, "H4": 0.14, "H5": 0.1, "H6": 0.06, "H7": 0.11, "H8": 0.04, "H9": 0.06, "H10": 0.07, "H11": 0.08, "C1": -0.1, "C2": -0.13, "C3": -0.1, "C4": -0.14, "C5": 0.55, "C6": 0.85, "C7": -0.12, "C8": -0.09, "C9": -0.04, "C10": 0.84, "C11": 0.57, "C12": -0.05, "C13": 0.02, "C14": -0.04, "C15": 0.85}, "mean_basin_volumes_Å3": {"N": 15.5, "H": 6.2, "Cr": 9.0, "C": 10.2, "O": 19.6}}, "ground_state": {"method": "r²SCAN+rVV10", "program": "our DFT code", "energy_above_hull_meV_per_atom": 288, "magnetic_order": "none"}, "run_times": {"this_property": ["Our DFT code, r²SCAN+rVV10 single point with Bader charges (62 atoms, 75 k-points): 64 s on 16 vCPUs (Intel Xeon)."]}}